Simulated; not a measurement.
{"step": "SiH3N(CH3)2* → SiH2N(CH3)2* + H*", "covered_by": "CO*, 6 in the cell, or 5.7 a nm²", "face": "δ-Ni₂Si(100)", "about": "Part of a network of reactions for the thermal atomic layer deposition of Ni2Si on itself. The slab was cut from the crystal at rev-vdW-DF2's lattice (a = 5.016, b = 3.715, c = 7.040 Å), and is 6.9 Å thick, with its lowest 44% of atoms held and Ni outermost. In rev-vdW-DF2 it had the lowest surface energy, by only 1 to 3%, of 57 endings of 9 low-index faces that aren't polar, each in its smallest cell, at chemical potentials midway between those of the film's equilibria with its two neighbouring solids. In rev-vdW-DF2's tests of this slab with Cl, CO and an adatom, a finer k-mesh than the energies' moved an energy of adsorption by up to 0.007 eV (0.5%), a wider cell (where the site was the same) by 0.009 eV (0.7%), and more held layers by 0.07 eV (5.0%), where the percentages are of those energies' mean size. The film is taken to be this form of the crystal, though it may grow in another, or be amorphous.", "method": "Plane-wave PAW DFT in our DFT code. rev-vdW-DF2 made the structures and vibrations, from starts that learned potentials proposed, and r²SCAN+rVV10, optB88-vdW and RPBE are single points on those structures. optB88-vdW is close kin to rev-vdW-DF2, so their agreement shows little. RPBE has no dispersion, so it binds large fragments too weakly, to the slab and to each other. A star marks what is adsorbed. Energies are electronic, with no zero-point energy unless they say so. PET-MAD ran with D3 dispersion. The slab is Ni48Si24, with its lowest 32 atoms held, in a cell of 1.05 nm² by 25 Å, with a dipole correction. Its k-mesh is 2×2 shifted for structures and 3×3 for energies, which are extrapolated from a Gaussian smearing of 0.2 eV. Each energy had a search for lower electronic states. rev-vdW-DF2's also tested for a magnet, and the other methods have spin only where it found one. In a bond or a structure the slab's atoms are marked (s) and the layer's (l), and z is from the slab's highest atom under the layer alone. Atoms count as bonded within 1.22 times the sum of their covalent radii plus 0.1 Å, and hollows of different stacking aren't told apart. Wavenumbers are with the slab held still, so by the reduced mass the stretch of a bond to one of its atoms is too low, by up to about half where that atom is much the lighter. The layer is held still too, so the stretch of a heavy atom's bond to one of its light atoms can be several times too low. The layer's copies are spectators, and whatever the equation names is added to them. Every structure has that same count, which stay whole on the slab but are arranged anew, and its energy is taken against the layer alone, as its own search arranged it, which needn't be the lowest way. What is added can squeeze the spectators into the rest of a small cell, which can cost more than on a wide face at this coverage. Only a metal atom that is added, bare or in a complex, may bond to spectators, and not if one of its ligands is their like. Any other bond to one counts as another species, and so as another step. Whether such a layer would form, or last at a process's temperature, isn't tested here. Each reactant and product is at its lowest found, in a cell of its own with the whole layer. But SiH3N(CH3)2* was sought by landing the free molecule, so a lower form may lie behind a barrier. A path may pass through such a form, and the values still count from the given one.", "the_layer_alone_in_rev-vdW-DF2": {"copies_by_their_bonds": {"C to 1 Ni": 6}}, "search": "The learned potential PET-MAD began 18 scans and 40 guesses with the bonds half made, tried tops in 64 further arrangements of the spectators, and refined the lowest. DFT tried 2 of its lowest paths, and a lower one may exist. Moves between sites, of the spectators too, are taken to be faster than the step.", "known_errors": ["Against 15 barriers of small molecules on Ru, Rh, Ir and NiAl, derived from measurements (three are those of functionals that match molecular beams, one of them RPBE), the mean absolute error was 0.41 eV (46% of the mean size) in rev-vdW-DF2, 0.50 (55%) in r²SCAN+rVV10, 0.35 (39%) in optB88-vdW and 0.16 (18%) in RPBE. On average rev-vdW-DF2 put the 7 from the gas 0.56 eV (77%) too low, the 5 splittings on the surface 0.29 eV (31%) too low and the 3 recombinations 0.28 eV (22%) too high. In rev-vdW-DF2, 29 differences between them of over 0.2 eV (0.87 on average) were 58% off, and 86% had the right sign. So rev-vdW-DF2 missed our pass mark (0.2 eV and 25%, with differences under 50% off and 85% right in sign). RPBE met it. Trends between faces are barely tested. No measured case had a halogen, a precursor or a large ligand, or was on Mo or a silicide.", "That check is of clean faces. Among spectators only two values were checked, water's binding among O on Ru and CO's barrier to burning among O on Rh (with 0.44 of a layer, against the measured 0.5), and the mean absolute error was 0.18 eV (20% of the mean size) in rev-vdW-DF2, 0.33 (37%) in r²SCAN+rVV10, 0.18 (21%) in optB88-vdW and 0.27 (30%) in RPBE. These are too few for a pass.", "A lower arrangement may exist. A fragment that is no step's reactant has seldom had such a start.", "Of 161 random states and tops on covered faces, a search twice as long from another seed found one lower by over 0.1 eV for 29 (18%), by 1.12 eV at most, and only a higher one for 25. It found one for 1 of the 2 that had none.", "In 14 random cases with no spin in the narrower cells, VASP's r²SCAN+rVV10 gave the saddles' heights over their two ends within 0.008 eV of this program's on average (1.0% of their mean size), and 0.04 eV at worst."], "outcome": "The top is a saddle that was converged on DFT's forces, with a negative curvature along its mode. DFT relaxations from its two sides gave the structures before and after it. Those could stop at 0.05 eV/Å, so either may be a shelf and no true minimum.", "top_above_the_reactants_eV": {"covered": {"rev-vdW-DF2": 0.02, "r²SCAN+rVV10": 0.01, "optB88-vdW": 0.05, "RPBE": 0.04, "range": "0.04 eV, of values near zero (0.04 eV without RPBE)"}, "clean": {"rev-vdW-DF2": 0.16, "r²SCAN+rVV10": 0.13, "optB88-vdW": 0.18, "RPBE": 0.07}}, "top_above_the_free_molecule_eV": {"covered": {"rev-vdW-DF2": -1.56, "r²SCAN+rVV10": -1.85, "optB88-vdW": -1.54, "RPBE": -0.37, "range": "1.48 eV, 111% of their mean size (0.31 eV without RPBE)", "signs": "agree"}, "clean": {"rev-vdW-DF2": -2.1, "r²SCAN+rVV10": -2.43, "optB88-vdW": -1.98, "RPBE": -1.07}}, "rise_of_the_top_from_the_clean_face_eV": {"rev-vdW-DF2": 0.54, "r²SCAN+rVV10": 0.58, "optB88-vdW": 0.44, "RPBE": 0.7, "range": "0.26 eV, 46% of their mean size (0.14 eV without RPBE)", "signs": "agree"}, "entrance": "PET-MAD pressed the molecule through the layer onto the slab and lifted it off in several ways, and DFT relaxed only the highest point of the lowest one or two, with the height of its centre held and springs that keep its bonds from stretching far, which can raise it. A point whose layer then moved by over 0.8 Å is passed over, so the easiest way in may be lower. It lay 3.2 Å from the slab, and at -0.45 eV against the free molecule in rev-vdW-DF2. So no clear barrier over the gas was seen, but the potential may hide one further in. The layer moved by up to 0.3 Å in that relaxation, so a point further in may lie higher.", "rates": {"about": "By transition-state theory, at kT/h over the highest in free energy of the top and the two sides, with no tunnelling, diffusion or count of equivalent paths. Where two fragments meet, a constant is per site, and is to be multiplied by both coverages. The adsorbate's atoms vibrate harmonically on a rigid slab, with imaginary modes and those under 50 cm⁻¹ raised to that, which understates the entropy of what is loosely bound. They leave out the layer's own vibrations and the entropy of its arrangements. The products apart have no energy here, so no rise to them is counted.", "°C": [200, 300, 400], "forward": "In every method its free energy only falls, so it's at the theory's ceiling of kT/h, about 1e13 per s.", "from_the_gas": {"about": "Of an ideal gas that is trapped at every collision, and then either leaves or takes this step, on 15 sites a nm². It assumes a free way to where the path begins, which may be a ready hole in the layer, so the real chance may be orders of magnitude lower.", "collisions_per_site_and_s_at_10_Pa": [9300.0, 8500.0, 7800.0], "log10_chance_per_collision_if_the_way_in_is_free": {"rev-vdW-DF2": [0.0, 0.0, 0.0], "r²SCAN+rVV10": [0.0, 0.0, 0.0], "optB88-vdW": [0.0, 0.0, 0.0], "RPBE": [-1.2, -1.8, -2.2], "range": [1.2, 1.8, 2.2], "range_without_RPBE": [0.0, 0.0, 0.0]}}}, "in_rev-vdW-DF2": {"apart": {"SiH3N(CH3)2*": "Si to 2 Ni; H to 1 Ni (×2)", "H*": "H to 1 Ni and 1 Si"}, "along_the_path": {"before": {"eV_against_the_top_on_the_structures_mesh": -0.01, "parting_Si10–H12_Å": 1.82, "bonded": "Si to 2 Ni; H to 1 Ni (×2)"}, "top": {"eV_against_the_top_on_the_structures_mesh": 0.0, "parting_Si10–H12_Å": 2.06, "bonded": "Si to 2 Ni; H to 1 Ni (×2)"}, "after": {"eV_against_the_top_on_the_structures_mesh": -0.02, "parting_Si10–H12_Å": 2.46, "bonded": "Si to 2 Ni; H to 1 Ni; H to 1 Ni and 1 Si"}}, "at_the_top": {"bonds_to_the_slab_Å": {"Si10–Ni(s)": [2.27, 2.33], "H11–Ni(s)": [1.58], "H12–Ni(s)": [1.53]}, "own_bonds_Å": {"C1–N5": 1.46, "N5–C6": 1.45, "N5–Si10": 1.71, "Si10–H11": 1.71, "Si10–H13": 1.49}, "bader_charge_e": 0.17, "bader_charges_e": {"C1": 0.34, "N5": -1.45, "C6": 0.36, "Si10": 2.17}, "work_function_eV": {"the_layer_alone": 5.7, "with_it": 5.03}, "wavenumbers_cm-1": "306i 57 78 116 127 137 173 213 246 290 351 377 434 525 665 701 812 982 1056 1070 1085 1124 1172 1278 1400 1419 1425 1433 1452 1475 1600 1739 2160 2896 2900 2946 2959 3003 3032", "to_the_nearest_spectators_Å": ["H8–O(l) 2.56", "H13–C(l) 2.64", "H7–C(l) 2.67"], "structure_Å": "C1 0.00 0.00 3.84; H2 -0.41 -0.01 4.87; H3 1.08 -0.24 3.90; H4 -0.10 1.02 3.45; N5 -0.71 -0.95 2.99; C6 -0.71 -2.31 3.50; H7 -1.26 -2.97 2.81; H8 0.32 -2.70 3.61; H9 -1.19 -2.36 4.49; Si10 -1.63 -0.37 1.67; H11 -2.76 -1.65 1.56; H12 -0.16 0.83 0.85; H13 -2.37 0.82 2.17; Ni(s) -0.71 0.16 -0.41; Ni(s) -2.47 -1.66 0.00; O(l) 2.55 -2.14 2.48; C(l) -3.36 3.12 1.32; C(l) 0.18 -4.90 1.66"}}, "doubts": ["Some of these results are doubtful; see the notes after them."], "notes_on_the_results": {"doubts": ["In rev-vdW-DF2 1 of 6 starts of SiH3N(CH3)2* didn't stay as they were. The lowest of those became SiH2N(CH3)2* + H*, 0.17 eV above the given state, which may be short-lived.", "On PET-MAD 13 of 56 starts of SiH3N(CH3)2* broke up, so it may split where it reaches the slab, as most of those starts put it in a ready hole in the layer. Its state is only the lowest that stayed whole.", "In rev-vdW-DF2 1 of 5 starts of SiH3N(CH3)2* on the clean face didn't stay as they were. The lowest of those became SiH2N(CH3)2* + H*, 0.04 eV below the given state, which may be short-lived.", "On PET-MAD 17 of 112 starts of SiH3N(CH3)2* on the clean face broke up, so it may split as it lands. Its state is only the lowest that stayed whole."]}, "run_times": ["a search for a fragment's layers with the learned potential PET-MAD (112 atoms): 4,357 s on 16 vCPUs (AMD EPYC).", "anneals by molecular dynamics, and relaxations with a learned potential, and not DFT (84 atoms): 110 s on one shared H100.", "relaxations with a learned potential, and not DFT (84 atoms): 2 s on one shared H100.", "rev-vdW-DF2 relaxation of a slab in our DFT code, 5 runs (84 atoms): 88 to 246 s each on 16 vCPUs (AMD EPYC).", "rev-vdW-DF2 single point on a slab in our DFT code, with a search for lower electronic states, 4 runs (84 to 97 atoms): 28 to 627 s each on 16 vCPUs (AMD EPYC, Intel Xeon).", "a search for a fragment's poses with the learned potential PET-MAD (85 atoms): 817 s on 16 vCPUs (AMD EPYC).", "a search for a step's saddles with the learned potential PET-MAD, 2 runs (85 to 97 atoms): 902 to 2,035 s each on 16 vCPUs (AMD EPYC, Intel Xeon).", "a search for a fragment's poses among spectators with the learned potential PET-MAD (97 atoms): 1,749 s on 16 vCPUs (Intel Xeon).", "rev-vdW-DF2 search for a saddle and its ends in our DFT code, with the learned potential PET-MAD choosing the steps (97 atoms): 789 s on 16 vCPUs (AMD EPYC).", "r²SCAN+rVV10 single point on a slab in our DFT code, with a search for lower electronic states, 2 runs (84 to 97 atoms): 256 to 272 s each on 16 vCPUs (Intel Xeon).", "optB88-vdW single point on a slab in our DFT code, with a search for lower electronic states, 2 runs (84 to 97 atoms): 115 to 124 s each on 16 vCPUs (Intel Xeon).", "RPBE single point on a slab in our DFT code, with a search for lower electronic states, 2 runs (84 to 97 atoms): 32 to 64 s each on 16 vCPUs (AMD EPYC, Intel Xeon).", "rev-vdW-DF2 force constants of an adsorbate by finite differences in our DFT code, 3 runs (97 atoms): 296 to 1,041 s each on 16 vCPUs (AMD EPYC, Intel Xeon)."]}